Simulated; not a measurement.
{"formula": "MgZr", "space_group": "P4/nmm", "property": "Bader charges", "method": {"name": "r²SCAN, with Bader's analysis of an all-electron density by linearised augmented plane waves (LAPW), on the structure that was relaxed by PAW", "program": "The DFT code, after a first analysis in the DFT code", "known_error": "LAPW is used since a first analysis by PAW showed a very flat density between the atoms. There a small change of the density can create, remove or multiply the electrons outside the atoms, and the DFT code warns that even a small error or strain can change an atom's charge by over 1 e. We give no figure for LAPW's own error, and these values are for one functional, one volume and one k-mesh, and for its default basis. A larger basis can still change or remove a faint maximum."}, "notes": ["A Bader charge is not an oxidation state: in a salt it's usually smaller, and in an alloy it also counts how the atoms share the space.", "Our own script averages the atoms' charges, and gives any maximum of the density on a bond between two like atoms of a non-metal or metalloid to those atoms.", "Electrons between the atoms, as in an electride, count as an atom's unless the density has a maximum there."], "structure": {"origin_choice": 2, "cell": {"a": 3.083, "c": 9.676}, "sites": [["Mg", "2c", 0.25, 0.25, 0.1236], ["Zr", "2c", 0.25, 0.25, 0.6166]], "relaxed_in": "r²SCAN", "starting_structure": "a calculated one from the Open Quantum Materials Database"}, "values": {"mean_charges_e": {"Mg": 0.29, "Zr": -0.29}, "mean_basin_volumes_Å3": {"Mg": 19.0, "Zr": 27.0}}, "ground_state": {"method": "r²SCAN", "program": "dft", "energy_above_hull_meV_per_atom": 0, "magnetic_order": "none"}, "notes_on_the_results": {"notes": ["LAPW finds no maxima of the density that belong to no atom, but a small change of the density could create some.", "A run by PAW on the same build, with a cutoff of 700 eV, has no electrons outside the atoms, and the same charges within 0.01 e."]}, "run_times": {"this_property": ["r²SCAN single point with Bader charges (4 atoms, 2,250 k-points): 33 s on 4 vCPUs (AMD EPYC).", "r²SCAN all-electron LAPW single point with Bader charges (4 atoms, 2,250 k-points): 46 s on 4 vCPUs (Intel Xeon).", "r²SCAN single point with Bader charges (4 atoms, 2,250 k-points, 700 eV cutoff): 23 s on 4 vCPUs (Intel Xeon).", "Together these used 6.8 vCPU-minutes."]}}